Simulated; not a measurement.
{"formula": "SrMoAsO6", "space_group": "P312", "property": "refractive index and optical absorption", "method": {"name": "r²SCAN+U by independent particles, moved to HSE06's gap, without excitons, local fields, phonons or spin–orbit coupling", "program": "dft", "known_error": "We have no test on magnets, and in our tests on 54 other crystals with direct gaps over 1.2 eV, it missed the refractive index measured below the gap by 3% on average."}, "notes": ["In a magnet one shift for all transitions is crude, and those within an ion's own shell, which colour many such crystals, are missing.", "The onsets share the error of HSE06's gap. In our one test on a magnet of a 4d or 5d metal HSE06's gap was about 2 eV wider than the measured one, and in 44 magnetic insulators of 3d metals it missed by 0.7 eV on average.", "The remaining notes are on the crystal's structure and ground state.", "The gap in r²SCAN+U may be too narrow, but a U on Mo or W can also open a gap in a crystal that is really a metal.", "r²SCAN+U can choose the wrong magnetic order, or give one to a crystal that really has none.", "A U can give moments to a compound with one d electron that really has none, as it does the metal SrVO₃, and VO₂, whose ions really pair."], "caution": "Some of these results are doubtful; see the notes after them.", "values": {"refractive_index_at_long_wavelengths": 2.06, "electronic_permittivity": 4.25, "refractive_index_at_589_nm": 2.18, "refractive_index_at_589_nm_by_polarisation": {"across c": 2.26, "along c": 2.02}, "birefringence_at_long_wavelengths": 0.156, "birefringence_at_589_nm": 0.262, "abbe_number": null, "onset_of_direct_absorption_at_1_per_μm_eV": 2.38, "onset_above_band_gap_eV": 0.32, "onset_of_direct_absorption_at_10_per_μm_eV": 3.43, "direct_absorption_at_589_nm_per_μm": 0, "efficiency_of_an_ideal_solar_cell_0.5_μm_thick_by_direct_absorption_percent": 13.6}, "structure": {"cell": {"a": 5.12, "c": 5.314}, "sites": [["Sr", "1a", 0, 0, 0], ["Mo", "1d", "1/3", "2/3", 0.5], ["As", "1f", "2/3", "1/3", 0.5], ["O", "6l", 0.4003, 0.0184, 0.3007]], "relaxed_in": "r²SCAN+U (U = 2.7 eV on Mo)", "starting_structure": "a calculated one from the Alexandria database"}, "ground_state": {"method": "r²SCAN+U", "program": "dft", "energy_above_hull_meV_per_atom": 72, "magnetic_order": "antiferromagnetic"}, "notes_on_the_results": {"notes": ["Every transition is moved up by 0.34 eV, which makes the least direct gap 2.15 eV, as in HSE06. The band gap in HSE06 is 2.06 eV, and without phonons nothing is absorbed between the two.", "The transition across r²SCAN+U's least direct gap is weak: its Kane energy 2|p|²/m is 0.02 eV, as a mean over polarisations (0.02 across c and 0.00 along c). No transition at that point up to 3.0 eV higher has a mean Kane energy of 1 eV.", "Some polarisation reaches 1 per μm at 2.15 eV, and at 3.85 eV all of them do, a spread of 1.70 eV. By axis, it is first reached at 2.20 eV across c and 3.82 eV along c. In between, the strongest absorption falls back to 0.01 per μm, at 3.72 eV.", "Up to 9 eV, the mean ε₂, smoothed by 0.1 eV, has peaks of 0.53 at 2.9 eV, 1.0 at 3.5 eV, 4.3 at 5.2 eV and 5.8 at 8.2 eV.", "The mean index rises by 0.0516 from 656 to 486 nm, for an Abbe number of 23.0, which doesn't count, since the crystal absorbs at or near those wavelengths.", "Sunlight (AM1.5G) offers 13.3 mA/cm² above the band gap of 2.06 eV, of which a film 500 nm thick on a mirror, with no reflection at its front, absorbs 8.4 by direct transitions. With only the radiative loss of a perfect absorber with that gap, a film's efficiency would be 13.6%.", "The order of its spins splits polarisations that the given structure makes alike, so the spread of the onsets is unsure, and the birefringence may owe something to that order.", "HSE06 can hold up moments and open a false gap in a compound of a 4d or 5d metal that is really a metal, as many ruthenates and molybdates are."]}, "run_times": {"this_property": ["HSE06 single point with band energies, 2 runs (18 atoms, 32 k-points, bands at 1 k-point, spin-polarised): 42 to 54 s each on 16 vCPUs (AMD EPYC).", "PBEsol+U single point, 2 runs (18 atoms, 12 k-points, spin-polarised): 8 s each on 4 vCPUs (AMD EPYC).", "PBEsol+U search for the lowest filling of the orbitals (18 atoms, 12 k-points, spin-polarised, light settings): 40 s on 4 vCPUs (AMD EPYC).", "r²SCAN+U single point with independent-particle optics (18 atoms, 256 k-points, 148 bands, k·p interpolation between the k-points, spin-polarised): 1.7 min on 16 vCPUs (AMD EPYC).", "r²SCAN+U single point with independent-particle optics (18 atoms, 256 k-points, 1 k-point for the optics, 46 empty bands, spin-polarised): 43 s on 16 vCPUs (AMD EPYC).", "Together these used 69 vCPU-minutes."]}}